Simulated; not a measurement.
{"formula": "Mn3AlO6", "space_group": "C2/m", "property": "band gap", "method": {"name": "HSE06, without phonons or spin–orbit coupling", "program": "dft", "known_error": "In our tests HSE06 and r²SCAN disagreed on which magnets are half-metals, as on Co₂MnSi and Co₂FeSi, and we have no test of one spin's gap against measurement."}, "notes": ["HSE06 exaggerates a metal's splitting of the spins, and can make a half-metal of one that really has no such gap, or no moments.", "The calculation keeps the crystal's symmetry, so it could miss a gap that needs orbitals or charges to order, or atoms to pair.", "The remaining notes are on the crystal's structure and ground state.", "r²SCAN+U can choose the wrong magnetic order, or give one to a crystal that really has none."], "caution": "The crystal's structure or ground state is in some doubt; see the notes after the results.", "values": {"band_gap_eV": 0.0, "gap_of_one_spin_eV": 2.79, "sizes_of_the_largest_moments_within_atomic_spheres_μB": {"Mn": 4.19, "O": 0.14}}, "structure": {"cell": {"a": 10.376, "b": 5.81, "c": 14.546, "beta": 93.48}, "sites": [["Mn", "2a", 0, 0, 0], ["Mn", "2d", 0, 0.5, 0.5], ["Mn", "4e", 0.25, 0.25, 0], ["Mn", "4i", 0.1512, 0, 0.1749], ["Mn", "4i", 0.3213, 0, 0.3327], ["Mn", "8j", 0.0744, 0.2431, 0.3362], ["Al", "4i", 0.1697, 0, 0.555], ["Al", "4i", 0.501, 0, 0.8696], ["O", "4i", 0.0042, 0, 0.27], ["O", "4i", 0.1585, 0, 0.9445], ["O", "4i", 0.1582, 0, 0.4323], ["O", "4i", 0.3403, 0, 0.5925], ["O", "4i", 0.3368, 0, 0.0762], ["O", "4i", 0.4921, 0, 0.2524], ["O", "8j", 0.0889, 0.2549, 0.5927], ["O", "8j", 0.0803, 0.2449, 0.0928], ["O", "8j", 0.2229, 0.2156, 0.2627]], "relaxed_in": "r²SCAN+U (U = 1.7 eV on Mn)", "starting_structure": "a calculated one from the Materials Project"}, "ground_state": {"method": "r²SCAN+U", "program": "dft", "energy_above_hull_meV_per_atom": 91, "band_gap_eV": 0.0, "magnetic_order": "ferrimagnetic", "kind_of_order_is_decided_in_this_method": false}, "notes_on_the_results": {"notes": ["It is a half-metal in HSE06: the minority spin has a gap of 2.79 eV, with the Fermi level about 0.4 eV above the gap's lower edge.", "In r²SCAN+U it is a half-metal too.", "The remaining notes are on the crystal's structure and ground state.", "The magnetic order is undecided, since the lowest states are too close to rank with confidence.", "The ground state's Fermi level lies about 0.3 eV below a gap of about 0.6 eV, with 1 hole between them for every 40 atoms.", "The crystal comes out as a metal with its U, which suits insulators: a U favours moments, and an order of charges or orbitals that would open a gap can be missed."]}, "run_times": {"this_property": ["HSE06 single point with band energies, 2 runs (40 atoms, 50 k-points, bands at 12 k-points, spin-polarised): 4.0 to 4.6 min each on 32 vCPUs (Intel Xeon).", "PBEsol+U single point, 2 runs (40 atoms, 9 k-points, spin-polarised): 23 to 29 s each on 4 vCPUs (Intel Xeon).", "PBEsol+U search for the lowest filling of the orbitals (40 atoms, 9 k-points, spin-polarised, light settings): 41 s on 4 vCPUs (Intel Xeon).", "Together these used 4.7 vCPU-hours."]}}